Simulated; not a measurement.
{"material": "amorphous SiO₂/largely crystalline HfO₂ with an oxide layer of 50% La and 50% Pr", "family": "dipole layers between amorphous silica and largely crystalline hafnia", "design": {"dopant": "Pr", "codopant": "La", "share": 50}, "added_cations_1e14_per_cm2": {"La": 3.63, "Pr": 3.63}, "method": "Learned potentials made this structure. NEP89 quenched the two films, and PET-MAD relaxed them, and then, with every mass set to 25 u, melted the middle of the stack at 5000 K, held it at 3200 K for 4.5 ps, cooled it to 1400 K in 9 ps and then to 100 K, and relaxed it. r²SCAN in our DFT code at 500 eV (PAW, Γ point, dipole correction) then relaxed it for up to 12 steps, towards 0.12 eV/Å. Atoms tagged 0 stayed where the potentials put them, and those tagged 2 moved as one body. The undoped stacks' and crystalline oxides' values were calculated beforehand in our DFT code, with the same PAW files. A threshold shift is the vacuum step of a blank, which is the same stack with a layer of HfO₂, less this stack's. The learned potential is poor for open 4f shells, so it melted La in place of Pr, and only the DFT relaxation tells the two apart. There Pr is trivalent, with its 4f electrons held in the core, so their levels are left out of the gap.", "check_against_measurements": "This method missed its check: for six elements, differences between mean shifts were 0.32 V off, where 0.25 was allowed and predicting no change gives 0.44. That supports a large change's direction, and not its size. The other quantities are unchecked. No measured shift was compared for Pr.", "limits": "There is no silicon channel, gate metal or fixed charge, and the layer was put at the interface by hand. The potentials have no explicit long-range electrostatics. PET-MAD's energies favour large dipoles more than r²SCAN's do, so it probably exaggerates differences between layers. The slab's free faces can set its gap. The melt's height is fixed by an assumed volume for each oxide, which the added thickness mostly repeats.", "note": "This is one small glass. Its step scatters from glass to glass by 0.6 to 1.2 V, depending on the layer, so only the mean of many is a prediction. A state's shares are as our DFT code divides it among the atoms, and another division would give other shares.", "caution": "Some of these results are doubtful; see the notes after them.", "zero_of_the_shifts": "The blank only adds HfO₂ to HfO₂, which should shift nothing, yet its vacuum step lies 0.26 ± 0.05 V from that of the stack with no layer, for an unknown cause. So the zero of these shifts is unsure by about that much, and those from the blank were mostly more negative than the measured ones.", "threshold_shift_of_all_cells_V": {"mean": -0.665, "standard_error": 0.074, "cells": 126, "mean_from_the_stack_with_no_layer": -0.4}, "r2SCAN": {"vacuum_step_hafnia_less_silica_eV": -1.76, "slab_gap_eV": 4.144, "highest_filled_state_shares": {"O": 0.95, "Si": 0.0, "Hf": 0.04, "La": 0.0, "Pr": 0.01}, "lowest_empty_state_shares": {"O": 0.39, "Si": 0.0, "Hf": 0.39, "La": 0.17, "Pr": 0.05}, "threshold_shift_V": 0.733, "largest_force_left_eV_per_angstrom": 0.08, "dopants": {"La": {"effective_coordination_number": 5.32, "oxygen_bond_angstrom": 2.43, "share_of_its_oxygens_on_Si": 0.56, "share_of_its_oxygens_on_Hf": 0.33}, "Pr": {"effective_coordination_number": 4.94, "oxygen_bond_angstrom": 2.357, "share_of_its_oxygens_on_Si": 0.26, "share_of_its_oxygens_on_Hf": 0.74}}, "Si_O_Si_bridges": 42, "oxygens_on_one_Si": 12, "O_O_bonds": 0}, "structure_from_the_learned_potentials": {"cell_angstrom": [10.5, 10.5, 29.0], "elements": "O Si O Si O O O O O O Si O Si O O O O Si O Si O O O Si O O Si O O O O Si Si Si O O Si O Si O O O O O O O Si Si Si O Si O Si Si O Si O O O O Si O Si Si O O O O O O Si O O Hf O O O O O O O Hf O O Hf O O Hf Hf Hf Hf O O O O O Hf O O O O O Hf O Hf Hf Hf O Hf O Hf Hf O O O Hf O Hf Hf O O O O Hf O O O O O O Hf O O Hf O O Hf O O Hf Hf O O O O La O La La O O Pr O O O Pr O O La O Pr O O Pr", "tags": "10001100010110110101101110011001111100011100111000100111100001000000010011211212221112221112221121211221212112211211211221221222211222112112221111111111111111111111", "positions_angstrom": [[1.769, 2.306, 10.56], [8.499, 0.38, 6.248], [6.005, 5.307, 7.84], [9.253, 5.872, 6.783], [7.072, 3.61, 9.58], [4.393, 4.038, 9.606], [2.183, 1.842, 8.029], [8.112, 10.235, 7.691], [0.698, 2.908, 6.108], [6.387, 9.022, 9.264], [9.8, 2.844, 6.956], [7.999, 7.24, 10.442], [1.025, 1.649, 9.21], [5.594, 0.103, 7.222], [3.722, 1.528, 12.626], [8.891, 1.777, 10.685], [1.512, 9.627, 7.697], [7.332, 8.712, 10.541], [10.091, 1.973, 8.292], [9.323, 6.537, 9.668], [5.197, 5.64, 11.445], [7.318, 10.379, 5.236], [6.602, 1.061, 9.537], [5.49, 8.616, 13.173], [6.812, 2.692, 11.848], [7.854, 5.862, 5.951], [1.434, 7.113, 5.934], [1.622, 7.573, 12.169], [2.62, 8.32, 9.693], [1.994, 0.681, 5.668], [9.397, 4.352, 7.322], [1.771, 7.233, 10.584], [9.662, 0.339, 10.921], [2.486, 2.42, 12.086], [9.183, 5.118, 10.366], [5.5, 9.995, 14.036], [5.011, 2.874, 6.033], [5.503, 6.865, 5.733], [4.252, 7.87, 5.741], [8.565, 9.719, 10.522], [7.599, 6.364, 16.066], [0.433, 0.291, 9.905], [9.069, 6.907, 8.047], [4.816, 9.271, 5.025], [0.251, 7.218, 10.037], [6.49, 8.737, 11.915], [3.871, 4.924, 10.892], [2.5, 8.381, 8.089], [2.096, 2.129, 6.424], [8.59, 2.023, 6.226], [2.531, 8.131, 13.398], [5.71, 4.23, 5.452], [5.738, 3.947, 8.716], [6.27, 6.06, 15.13], [10.12, 5.645, 14.737], [7.364, 2.198, 10.405], [1.377, 2.524, 13.297], [1.685, 7.072, 7.553], [0.053, 6.23, 5.815], [9.991, 10.393, 5.942], [1.025, 9.971, 6.167], [3.145, 3.99, 12.049], [6.66, 10.376, 8.404], [6.28, 5.552, 6.239], [3.852, 8.416, 7.208], [5.303, 1.534, 5.151], [3.381, 3.003, 5.999], [5.571, 2.79, 7.578], [1.128, 8.597, 5.339], [10.067, 0.114, 12.435], [5.718, 0.02, 5.599], [2.946, 6.941, 5.248], [9.982, 5.554, 17.933], [8.053, 9.163, 18.937], [6.403, 9.221, 22.155], [4.428, 8.839, 16.444], [7.85, 0.852, 15.017], [6.401, 3.974, 22.157], [9.145, 8.703, 15.325], [8.154, 3.648, 23.967], [8.153, 8.9, 23.968], [4.651, 5.089, 22.45], [1.182, 10.467, 16.577], [1.228, 0.473, 20.077], [9.845, 1.358, 19.754], [9.902, 9.222, 22.152], [1.16, 1.206, 23.915], [8.152, 10.337, 22.442], [1.199, 4.349, 18.235], [3.108, 1.395, 19.748], [9.631, 6.926, 16.102], [9.905, 1.248, 21.961], [4.654, 1.206, 23.914], [2.9, 3.976, 22.157], [10.349, 2.883, 18.559], [9.653, 10.443, 18.373], [4.654, 10.336, 22.443], [4.694, 0.034, 20.326], [1.15, 3.646, 23.975], [8.147, 7.792, 20.308], [9.498, 7.988, 18.087], [6.402, 6.499, 21.965], [2.902, 7.752, 23.547], [8.202, 5.283, 20.172], [2.902, 2.499, 23.542], [3.18, 7.203, 16.498], [9.903, 2.502, 23.543], [2.53, 3.086, 18.962], [0.845, 9.127, 18.024], [1.148, 8.899, 23.969], [1.152, 5.087, 22.45], [9.842, 6.649, 19.823], [6.507, 0.046, 18.27], [2.905, 1.252, 21.955], [0.964, 7.919, 19.858], [2.864, 6.841, 19.888], [4.648, 3.646, 23.971], [6.274, 6.452, 19.807], [4.724, 9.287, 18.552], [9.906, 3.971, 22.156], [8.145, 1.209, 23.912], [1.119, 5.35, 20.182], [1.158, 6.459, 23.919], [1.151, 10.338, 22.442], [8.157, 0.066, 20.404], [2.907, 6.502, 21.963], [2.901, 9.227, 22.16], [9.902, 6.498, 21.965], [8.154, 6.458, 23.92], [4.852, 5.976, 15.986], [6.405, 1.342, 19.886], [6.401, 1.249, 21.956], [4.654, 8.896, 23.968], [6.403, 7.75, 23.547], [1.945, 4.145, 16.382], [8.012, 2.441, 19.549], [9.903, 7.754, 23.544], [4.551, 5.422, 20.367], [4.643, 7.867, 20.006], [6.4, 2.501, 23.54], [8.154, 5.088, 22.447], [4.653, 6.456, 23.924], [2.845, 8.381, 18.329], [4.96, 2.513, 19.396], [2.623, 5.867, 10.43], [3.219, 0.407, 15.601], [2.009, 9.459, 14.107], [7.343, 5.132, 11.841], [5.839, 2.004, 13.818], [6.174, 7.474, 14.179], [3.524, 0.445, 18.064], [8.183, 4.067, 17.98], [1.103, 7.61, 16.622], [4.009, 8.257, 12.721], [6.251, 5.086, 18.322], [1.546, 4.683, 14.193], [6.529, 4.756, 14.206], [2.908, 5.843, 18.094], [6.987, 9.471, 15.784], [4.658, 2.264, 15.773], [4.383, 3.868, 17.483], [6.461, 8.028, 18.287], [2.668, 6.916, 14.515], [10.191, 0.216, 14.589]]}, "structure_after_r2SCAN": {"cell_angstrom": [10.5, 10.5, 29.0], "elements": "O Si O Si O O O O O O Si O Si O O O O Si O Si O O O Si O O Si O O O O Si Si Si O O Si O Si O O O O O O O Si Si Si O Si O Si Si O Si O O O O Si O Si Si O O O O O O Si O O Hf O O O O O O O Hf O O Hf O O Hf Hf Hf Hf O O O O O Hf O O O O O Hf O Hf Hf Hf O Hf O Hf Hf O O O Hf O Hf Hf O O O O Hf O O O O O O Hf O O Hf O O Hf O O Hf Hf O O O O La O La La O O Pr O O O Pr O O La O Pr O O Pr", "tags": "10001100010110110101101110011001111100011100111000100111100001000000010011211212221112221112221121211221212112211211211221221222211222112112221111111111111111111111", "positions_angstrom": [[1.712, 2.294, 10.546], [8.499, 0.38, 6.248], [6.005, 5.307, 7.84], [9.253, 5.872, 6.783], [7.102, 3.604, 9.524], [4.403, 3.998, 9.62], [2.183, 1.842, 8.029], [8.112, 10.235, 7.691], [0.698, 2.908, 6.108], [6.365, 8.98, 9.179], [9.8, 2.844, 6.956], [7.983, 7.197, 10.397], [1.014, 1.631, 9.183], [5.594, 0.103, 7.222], [3.582, 1.515, 12.678], [8.908, 1.722, 10.622], [1.512, 9.627, 7.697], [7.33, 8.676, 10.435], [10.091, 1.973, 8.292], [9.324, 6.51, 9.645], [5.143, 5.624, 11.459], [7.318, 10.379, 5.236], [6.59, 1.045, 9.553], [5.407, 8.668, 12.982], [6.88, 2.741, 11.795], [7.854, 5.862, 5.951], [1.434, 7.113, 5.934], [1.538, 7.5, 12.066], [2.635, 8.307, 9.686], [1.994, 0.681, 5.668], [9.397, 4.352, 7.322], [1.758, 7.19, 10.493], [9.663, 0.268, 10.816], [2.386, 2.412, 12.071], [9.22, 5.107, 10.384], [5.438, 10.064, 13.815], [5.011, 2.874, 6.033], [5.503, 6.865, 5.733], [4.252, 7.87, 5.741], [8.574, 9.66, 10.37], [7.506, 6.496, 15.877], [0.455, 0.244, 9.832], [9.069, 6.907, 8.047], [4.816, 9.271, 5.025], [0.253, 7.197, 9.943], [6.47, 8.76, 11.784], [3.845, 4.904, 10.87], [2.5, 8.381, 8.089], [2.096, 2.129, 6.424], [8.59, 2.023, 6.226], [2.462, 8.174, 13.211], [5.71, 4.23, 5.452], [5.738, 3.947, 8.716], [6.167, 6.142, 14.979], [9.938, 5.81, 14.371], [7.399, 2.202, 10.357], [1.243, 2.55, 13.248], [1.685, 7.072, 7.553], [0.053, 6.23, 5.815], [9.991, 10.393, 5.942], [1.025, 9.971, 6.167], [3.07, 3.978, 12.012], [6.66, 10.376, 8.404], [6.28, 5.552, 6.239], [3.852, 8.416, 7.208], [5.303, 1.534, 5.151], [3.381, 3.003, 5.999], [5.571, 2.79, 7.578], [1.128, 8.597, 5.339], [10.052, 0.004, 12.313], [5.718, 0.02, 5.599], [2.946, 6.941, 5.248], [9.874, 5.706, 17.575], [7.912, 9.268, 18.632], [6.248, 9.336, 21.795], [4.298, 8.952, 16.149], [7.743, 0.995, 14.842], [6.245, 4.089, 21.796], [9.031, 8.848, 15.074], [7.998, 3.763, 23.607], [7.998, 9.014, 23.608], [4.496, 5.203, 22.09], [1.054, 10.622, 16.287], [1.059, 0.568, 19.698], [9.678, 1.484, 19.372], [9.746, 9.337, 21.792], [1.004, 1.32, 23.555], [7.996, 10.452, 22.082], [1.051, 4.466, 17.885], [2.951, 1.51, 19.394], [9.541, 7.061, 15.794], [9.75, 1.362, 21.601], [4.498, 1.32, 23.554], [2.744, 4.09, 21.797], [10.188, 3.007, 18.178], [9.472, 10.58, 18.005], [4.498, 10.45, 22.083], [4.543, 0.146, 19.982], [0.995, 3.76, 23.615], [8.006, 7.91, 20.0], [9.367, 8.123, 17.789], [6.247, 6.613, 21.605], [2.746, 7.866, 23.187], [8.075, 5.406, 19.815], [2.746, 2.614, 23.182], [3.06, 7.327, 16.233], [9.747, 2.616, 23.183], [2.366, 3.205, 18.621], [0.712, 9.287, 17.72], [0.992, 9.014, 23.609], [0.997, 5.201, 22.09], [9.711, 6.781, 19.483], [6.353, 0.154, 17.931], [2.749, 1.367, 21.595], [0.817, 8.046, 19.557], [2.703, 6.975, 19.558], [4.492, 3.761, 23.611], [6.111, 6.571, 19.456], [4.572, 9.416, 18.226], [9.75, 4.086, 21.796], [7.99, 1.324, 23.552], [0.956, 5.463, 19.836], [1.003, 6.573, 23.559], [0.995, 10.453, 22.082], [8.003, 0.198, 20.054], [2.751, 6.616, 21.602], [2.745, 9.341, 21.8], [9.746, 6.612, 21.605], [7.998, 6.572, 23.56], [4.738, 6.073, 15.786], [6.249, 1.467, 19.522], [6.245, 1.363, 21.596], [4.498, 9.01, 23.608], [6.248, 7.864, 23.187], [1.789, 4.299, 16.04], [7.851, 2.545, 19.145], [9.747, 7.869, 23.184], [4.391, 5.535, 20.016], [4.496, 7.978, 19.663], [6.245, 2.615, 23.18], [7.999, 5.202, 22.087], [4.497, 6.57, 23.564], [2.692, 8.518, 18.04], [4.784, 2.629, 19.105], [2.605, 5.822, 10.342], [3.086, 0.578, 15.232], [1.924, 9.488, 13.91], [7.349, 5.176, 11.834], [5.835, 2.111, 13.74], [6.059, 7.51, 13.984], [3.366, 0.555, 17.734], [8.067, 4.26, 17.668], [0.975, 7.756, 16.324], [3.926, 8.335, 12.505], [6.086, 5.2, 18.013], [1.392, 4.83, 13.873], [6.477, 4.785, 14.146], [2.741, 5.961, 17.785], [6.87, 9.531, 15.568], [4.594, 2.399, 15.614], [4.219, 4.021, 17.247], [6.326, 8.146, 17.966], [2.609, 6.941, 14.294], [10.023, 0.391, 14.445]]}, "notes_on_the_results": {"known_limit": "Where our DFT code holds a lanthanide's 4f shell in the core, it uses pslibrary's PAW files with an added f projector. That projector was set by agreement with VASP, so a repeat in VASP isn't wholly independent. "}, "run_times": ["melt and quench of 2 cells with the learned potential PET-MAD, 64 runs (164 atoms): 2,612 to 6,873 s each on 4 vCPUs (AMD EPYC, Intel Xeon).", "r²SCAN relaxation in our DFT code, 126 runs (164 atoms): 172 to 1,145 s each on 16 vCPUs (AMD EPYC, Intel Xeon).", "HSE06 single point in our DFT code, 4 runs (164 atoms): 485 to 807 s each on 16 vCPUs (AMD EPYC, Intel Xeon)."]}